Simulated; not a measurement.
{"formula": "Ni9Cu2Zn", "space_group": "P4/mmm", "property": "Bader charges", "method": {"name": "r²SCAN, with Bader's analysis of the density", "program": "our DFT code", "known_error": "In our tests on over 100 crystals, our DFT code's and VASP's mean charges of an element differed by 0.01 e in the median, and by about 0.3 e at most, in perchlorates, where our DFT code's match a calculation with all the electrons."}, "notes": ["Sites are numbered by element in the order of the structure's list, and are given only where an element's atoms differ by 0.05 e or more.", "A Bader charge is not an oxidation state: in a salt it's usually smaller, and in an alloy it also counts how the atoms share the space.", "Our own script averages the atoms' charges, and gives any maximum of the density on a bond between two like atoms of a non-metal or metalloid to those atoms.", "Electrons between the atoms, as in an electride, count as an atom's unless the density has a maximum there.", "The remaining notes are on the crystal's structure and ground state.", "r²SCAN can give a metal moments that are too large, or that the real one lacks, and can choose the wrong order."], "values": {"mean_charges_e": {"Ni": -0.05, "Cu": 0.05, "Zn": 0.32}, "charges_of_unlike_sites_e": {"Ni1": -0.1, "Ni2": -0.02, "Ni3": -0.02, "Ni4": -0.06}, "mean_basin_volumes_Å3": {"Ni": 10.9, "Cu": 10.5, "Zn": 10.3}}, "structure": {"cell": {"a": 3.508, "c": 10.52}, "sites": [["Ni", "1a", 0, 0, 0], ["Ni", "2e", 0, 0.5, 0.5], ["Ni", "2g", 0, 0, 0.3343], ["Ni", "4i", 0, 0.5, 0.1691], ["Cu", "2h", 0.5, 0.5, 0.3345], ["Zn", "1c", 0.5, 0.5, 0]], "relaxed_in": "r²SCAN", "starting_structure": "a calculated one from the Alexandria database"}, "ground_state": {"method": "r²SCAN", "program": "our DFT code", "energy_above_hull_meV_per_atom": 44, "magnetic_order": "ferromagnetic"}, "run_times": {"this_property": ["Our DFT code, r²SCAN single point with Bader charges (12 atoms, 726 k-points, spin-polarised): 73 s on 16 vCPUs (Intel Xeon)."]}}